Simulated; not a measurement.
{"formula": "NaCeIn2Cl6", "space_group": "C2/m", "property": "effective masses", "method": {"name": "r²SCAN+U without spin–orbit coupling or phonons, as the bare bands' conductivity masses, averaged over each edge's carriers at 300 K", "program": "The DFT code and BoltzTraP2 26.3.1"}, "notes": ["A carrier's mass is the harmonic mean over directions.", "The distance to the next band is the least at one k-point, among the states within 0.1 eV of the edge.", "A density-of-states mass is that of one band with both spins which would hold as many carriers.", "Spin–orbit coupling on its heavy atoms can change the masses markedly.", "The moments are held in their order, which a real crystal may have lost at 300 K. Another order, even of nearly the same energy, can halve or double a heavy mass.", "Values are capped at 50 mₑ. A heavier mass is only rough, and the interpolation's noise can make it far too light.", "These masses can depend strongly on the U, and with the same U two codes differed by a quarter in one of our tests. Real carriers in such a crystal may hop as small polarons, which are left out.", "Coordinates of k are in the reciprocal axes of the conventional cell.", "The remaining notes are on the crystal's structure and ground state.", "In our tests on UO₂, CeO₂ and CeF₃, the gap in r²SCAN+U was about 1 to 3 eV too narrow (against the measured gaps in Chen and Kaltsoyannis, J. Phys. Chem. C 126, 11426, 2022; Lukens et al., Chemical Science, 2023; and Itoh et al., Journal of Luminescence, 2009).", "r²SCAN+U can choose the wrong magnetic order, or give one to a crystal that really has none."], "caution": "Some of these results are doubtful; see the notes after them.", "values": {"electron_mass_mₑ": "over 50", "electron_masses_by_direction_mₑ": {"along b": "over 50", "at 22° from the normal to the ab plane": "over 50", "at 2° from [10−1]": "over 50"}, "electron_density_of_states_mass_mₑ": 22, "effective_density_of_conduction_states_at_300_K_per_cm3": 2.6e+21, "conduction_bottom_at": "zone-boundary point k = (0, 0, 0.5)", "distance_to_the_next_conduction_band_of_its_spin_eV": 0.0, "distance_to_the_conduction_bottom_of_the_other_spin_eV": 0.36, "hole_mass_mₑ": "over 50", "hole_masses_by_direction_mₑ": {"along b": "over 50", "at 10° from a": "over 50", "at 10° from the normal to the ab plane": "over 50"}, "hole_density_of_states_mass_mₑ": 20, "effective_density_of_valence_states_at_300_K_per_cm3": 2.2e+21, "valence_top_at": "Γ", "distance_to_the_next_valence_band_of_its_spin_eV": 1.0, "distance_to_the_valence_top_of_the_other_spin_eV": 1.01}, "structure": {"cell": {"a": 13.017, "b": 7.476, "c": 7.759, "beta": 126.06}, "sites": [["Na", "2a", 0, 0, 0], ["Ce", "2d", 0, 0.5, 0.5], ["In", "4i", 0.2563, 0, 0.7897], ["Cl", "4i", 0.2509, 0, 0.355], ["Cl", "8j", 0.0646, 0.2488, 0.8117]], "relaxed_in": "r²SCAN+U (U = 1 eV on Ce)", "starting_structure": "a calculated one from the Alexandria database"}, "ground_state": {"method": "r²SCAN+U", "program": "dft", "energy_above_hull_meV_per_atom": 37, "magnetic_order": "ferromagnetic", "kind_of_order_is_decided_in_this_method": false}, "notes_on_the_results": {"notes": ["Electrons, whose edge lies at the zone-boundary point k = (0, 0, 0.5): 72 mₑ along b, 120 at 22° from the normal to the ab plane and 340 at 2° from [10−1], with a harmonic mean of 120. Their density-of-states mass, that of one band with both spins which would hold as many carriers as all their valleys do, is 22.3 mₑ. At the edge's own wavevector, the next band of its spin lies 0.06 eV higher. Among the states within 0.1 eV of the edge, that vertical distance falls to zero. The other spin's edge lies about 0.36 eV higher.", "The valence band comes within 0.02 eV of its top at the zone-boundary point k = (0, 0, 0.5) too.", "Holes, whose edge lies at Γ: 650 mₑ along b, 830 at 10° from a and 1700 at 10° from the normal to the ab plane, with a harmonic mean of 900. Their band comes within 0.02 eV of that edge at the zone-boundary point k = (0, 0, 0.5), where the gap counts as direct. Their density-of-states mass, that of one band with both spins which would hold as many carriers as all their valleys do, is 19.9 mₑ. At the edge's own wavevector, the next band of its spin lies 1.23 eV lower. Among the states within 0.1 eV of the edge, that vertical distance falls to about 1.00 eV. The other spin's edge lies about 1.01 eV lower.", "HSE06 puts the conduction bottom at zone-boundary point k = (1, 0, 0), so the electrons' masses may differ from these.", "The gap of these bands, 2.13 eV, is well under HSE06's, 4.00, so their edges may be other states than the real ones, or have other shapes.", "The conduction band may be cerium's 4f, which r²SCAN misplaces.", "The remaining notes are on the crystal's structure and ground state.", "The magnetic order is undecided, since the lowest states are too close to rank with confidence. The spins lie 7.5 Å or more apart and hardly couple, so they would be paramagnetic at all but the lowest temperatures."], "on_the_method": {"known_error": "We have no test on magnets or on bands as narrow as its electrons' and holes', whose masses depend strongly on the functional and the U, and whose real carriers often hop as small polarons."}}, "run_times": {"this_property": ["r²SCAN+U single point with band energies, 4 runs (10 atoms, 128 k-points, spin-polarised): from 46 s to 1.9 min (both of those: bands at 320 k-points) on 16 vCPUs, summing to 4.3 min.", "BoltzTraP2, band interpolation and Boltzmann transport (10 atoms, 6 bands, 75 irreducible k-points): 4 s on 4 vCPUs (Intel Xeon).", "Together these used 69 vCPU-minutes."]}}